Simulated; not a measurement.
{"material": "amorphous SiO₂/largely crystalline HfO₂ with an oxide layer of 75% Sr and 25% V", "family": "dipole layers between amorphous silica and largely crystalline hafnia", "design": {"dopant": "V", "codopant": "Sr", "share": 75}, "added_cations_1e14_per_cm2": {"Sr": 5.44, "V": 1.81}, "method": "Learned potentials made this structure. NEP89 quenched the two films, and PET-MAD relaxed them, and then, with every mass set to 25 u, melted the middle of the stack at 5000 K, held it at 3200 K for 4.5 ps, cooled it to 1400 K in 9 ps and then to 100 K, and relaxed it. r²SCAN at 500 eV (PAW, Γ point, dipole correction) then relaxed it for up to 12 steps, towards 0.12 eV/Å. Atoms tagged 0 stayed where the potentials put them, and those tagged 2 moved as one body. The undoped stacks' and crystalline oxides' values were calculated beforehand in the DFT code, with the same PAW files. A threshold shift is the vacuum step of a blank, which is the same stack with a layer of HfO₂, less this stack's.", "check_against_measurements": "This method missed its check: for six elements, differences between mean shifts were 0.32 V off, where 0.25 was allowed and predicting no change gives 0.44. That supports a large change's direction, and not its size. The other quantities are unchecked. Measured with Sr alone, in other stacks: the most negative of five caps of unknown dose (Kirsch et al., Applied Physics Letters, 2008), whose shifts were 0.25 to 0.6 V in size (Sivasubramani et al., VLSI Symposium 2007). No measured shift was compared for V.", "limits": "There is no silicon channel, gate metal or fixed charge, and the layer was put at the interface by hand. The potentials have no explicit long-range electrostatics. PET-MAD's energies favour large dipoles more than r²SCAN's do, so it probably exaggerates differences between layers. The slab's free faces can set its gap. The melt's height is fixed by an assumed volume for each oxide, which the added thickness mostly repeats.", "note": "This is one small glass. Its step scatters from glass to glass by 0.6 to 1.2 V, depending on the layer, so only the mean of many is a prediction. A state's shares are as the DFT code divides it among the atoms, and another division would give other shares.", "zero_of_the_shifts": "The blank only adds HfO₂ to HfO₂, which should shift nothing, yet its vacuum step lies 0.26 ± 0.05 V from that of the stack with no layer, for an unknown cause. So the zero of these shifts is unsure by about that much, and those from the blank were mostly more negative than the measured ones.", "threshold_shift_of_all_cells_V": {"mean": -0.966, "standard_error": 0.083, "cells": 128, "mean_from_the_stack_with_no_layer": -0.702}, "r2SCAN": {"vacuum_step_hafnia_less_silica_eV": 0.147, "slab_gap_eV": 2.118, "highest_filled_state_shares": {"Si": 0.0, "O": 0.94, "Hf": 0.04, "Sr": 0.01, "V": 0.0}, "lowest_empty_state_shares": {"Si": 0.0, "O": 0.25, "Hf": 0.03, "Sr": 0.0, "V": 0.71}, "threshold_shift_V": -1.394, "largest_force_left_eV_per_angstrom": 0.197, "dopants": {"Sr": {"effective_coordination_number": 4.98, "oxygen_bond_angstrom": 2.523, "share_of_its_oxygens_on_Si": 0.5, "share_of_its_oxygens_on_Hf": 0.45}, "V": {"effective_coordination_number": 3.78, "oxygen_bond_angstrom": 1.748, "share_of_its_oxygens_on_Si": 0.12, "share_of_its_oxygens_on_Hf": 0.62}}, "Si_O_Si_bridges": 44, "oxygens_on_one_Si": 8, "O_O_bonds": 0}, "structure_from_the_learned_potentials": {"cell_angstrom": [10.5, 10.5, 29.0], "elements": "Si O O O O O O Si O Si O O Si O Si Si O O O O O O O Si O Si Si Si O Si O O Si O Si O O O Si Si O O O O O O Si Si O O O O O O Si Si O O O O O Si Si O O O O Si O Si O Si Hf O O Hf O O Hf Hf Hf O O Hf O O Hf O O O O O O Hf Hf O O Hf O O O O O O O O Hf O O Hf O O Hf Hf O O Hf O O O O O O Hf O Hf O O O Hf O O O Hf Hf Hf Hf O O O O O Hf Hf O O O O O O Sr V O Sr O O Sr Sr Sr Sr O V O", "tags": "1110101010101110100110010101011000111110100101100001110011010011010000012111122211122211212122121112111211122212212212112221211112122121212122221111111111111111111", "positions_angstrom": [[8.232, 3.274, 11.525], [1.428, 8.489, 11.574], [0.966, 3.256, 11.883], [4.388, 4.452, 6.052], [4.536, 6.073, 10.118], [7.135, 4.186, 5.985], [4.525, 2.506, 18.628], [8.097, 5.47, 6.36], [7.694, 3.861, 10.069], [2.338, 1.19, 5.796], [5.938, 1.063, 9.797], [5.652, 2.505, 7.429], [5.608, 7.207, 9.631], [7.094, 6.524, 9.83], [1.222, 4.886, 12.135], [0.326, 8.301, 8.421], [5.517, 8.385, 10.792], [5.387, 7.601, 8.029], [7.51, 8.94, 6.963], [6.734, 8.468, 13.137], [4.636, 6.703, 12.628], [2.685, 3.723, 7.764], [7.8, 0.941, 7.553], [0.44, 2.106, 10.861], [9.202, 10.196, 5.408], [5.494, 2.698, 12.58], [0.176, 9.542, 5.739], [4.304, 5.477, 11.609], [9.549, 5.746, 5.659], [4.37, 1.005, 10.371], [9.465, 7.924, 12.327], [5.148, 8.707, 5.768], [6.307, 1.23, 8.201], [0.181, 9.492, 7.353], [1.901, 9.691, 10.56], [9.767, 6.104, 18.929], [9.936, 8.048, 9.758], [7.021, 2.317, 12.184], [7.369, 5.095, 9.092], [5.132, 10.328, 6.024], [9.318, 2.058, 11.062], [1.743, 5.409, 5.824], [5.978, 4.854, 8.266], [2.798, 4.998, 11.724], [0.517, 6.892, 7.631], [3.514, 1.993, 9.452], [5.643, 2.012, 15.647], [0.481, 6.482, 6.057], [0.49, 7.967, 5.271], [2.345, 2.781, 5.339], [3.814, 0.568, 5.479], [4.235, 9.127, 13.334], [1.681, 8.998, 9.12], [0.465, 5.967, 11.137], [2.765, 4.144, 6.194], [6.256, 7.944, 6.699], [8.684, 4.399, 12.505], [5.062, 2.355, 14.102], [8.501, 5.274, 7.936], [5.235, 4.207, 12.05], [6.557, 0.323, 5.361], [7.849, 10.387, 6.292], [5.286, 8.239, 12.477], [3.465, 10.166, 10.59], [1.267, 0.123, 5.167], [0.914, 2.524, 9.371], [5.297, 0.058, 7.65], [2.272, 2.344, 8.509], [1.971, 1.234, 7.38], [5.749, 4.013, 6.875], [7.004, 6.656, 6.08], [0.05, 7.543, 11.25], [10.142, 2.17, 23.398], [4.914, 0.43, 19.871], [6.844, 6.062, 17.803], [2.981, 3.887, 18.197], [2.162, 0.45, 20.099], [3.744, 3.919, 23.825], [2.301, 7.418, 22.303], [4.892, 5.667, 23.391], [5.237, 5.336, 16.455], [9.47, 0.175, 16.575], [7.451, 1.772, 18.116], [10.14, 5.669, 23.407], [6.142, 5.668, 21.806], [6.184, 0.417, 23.772], [0.859, 2.227, 19.664], [2.096, 1.906, 17.986], [8.992, 7.42, 23.833], [4.465, 9.24, 18.096], [8.995, 0.426, 23.833], [8.935, 7.739, 16.199], [8.993, 3.918, 23.828], [4.89, 9.165, 23.397], [0.905, 9.341, 19.722], [0.891, 9.163, 21.821], [6.97, 1.066, 15.359], [8.381, 7.362, 18.053], [0.666, 3.808, 18.179], [0.935, 3.921, 23.771], [7.35, 7.42, 20.089], [4.743, 7.405, 19.793], [4.55, 5.182, 18.533], [3.419, 9.166, 22.009], [7.18, 9.117, 18.046], [9.817, 8.812, 18.552], [3.221, 7.453, 18.362], [8.671, 2.17, 22.009], [0.935, 0.419, 23.771], [7.557, 7.42, 22.3], [10.108, 0.654, 19.579], [3.743, 7.417, 23.824], [10.142, 9.169, 23.408], [6.231, 2.094, 19.644], [8.67, 9.172, 22.022], [3.416, 5.668, 22.008], [8.53, 0.178, 18.444], [0.898, 2.168, 21.816], [2.229, 3.727, 20.205], [10.089, 3.828, 20.284], [0.89, 5.672, 21.82], [3.422, 2.166, 22.015], [6.184, 3.924, 23.772], [3.641, 0.629, 18.292], [3.744, 0.416, 23.828], [5.855, 9.128, 19.678], [1.481, 9.464, 14.985], [4.494, 0.991, 16.27], [3.248, 4.394, 16.3], [7.558, 0.42, 22.305], [2.062, 7.787, 20.153], [8.669, 5.671, 22.018], [6.183, 7.414, 23.767], [6.067, 5.769, 19.699], [7.555, 3.921, 22.3], [0.379, 8.755, 16.423], [4.89, 2.168, 23.404], [7.384, 0.274, 20.195], [6.144, 2.174, 21.821], [6.926, 3.952, 20.123], [0.934, 7.42, 23.781], [6.144, 9.164, 21.814], [2.306, 3.917, 22.299], [2.307, 0.416, 22.301], [4.041, 7.093, 16.543], [1.033, 0.553, 11.06], [5.945, 3.439, 16.268], [1.059, 5.361, 13.638], [2.012, 5.758, 18.648], [1.889, 9.197, 17.913], [8.282, 10.01, 12.036], [8.792, 1.264, 15.314], [9.304, 0.655, 13.868], [0.696, 4.616, 15.857], [1.089, 6.996, 16.24], [4.474, 1.632, 11.857], [8.183, 6.403, 13.771], [5.883, 8.708, 15.771], [2.995, 0.528, 14.075], [2.586, 7.303, 14.363], [9.361, 2.789, 15.497], [0.464, 5.069, 19.508], [6.183, 6.308, 15.099]]}, "structure_after_r2SCAN": {"cell_angstrom": [10.5, 10.5, 29.0], "elements": "Si O O O O O O Si O Si O O Si O Si Si O O O O O O O Si O Si Si Si O Si O O Si O Si O O O Si Si O O O O O O Si Si O O O O O O Si Si O O O O O Si Si O O O O Si O Si O Si Hf O O Hf O O Hf Hf Hf O O Hf O O Hf O O O O O O Hf Hf O O Hf O O O O O O O O Hf O O Hf O O Hf Hf O O Hf O O O O O O Hf O Hf O O O Hf O O O Hf Hf Hf Hf O O O O O Hf Hf O O O O O O Sr V O Sr O O Sr Sr Sr Sr O V O", "tags": "1110101010101110100110010101011000111110100101100001110011010011010000012111122211122211212122121112111211122212212212112221211112122121212122221111111111111111111", "positions_angstrom": [[8.304, 3.225, 11.418], [1.548, 8.498, 11.504], [1.104, 3.326, 11.837], [4.388, 4.452, 6.052], [4.47, 6.082, 10.125], [7.135, 4.186, 5.985], [4.902, 2.311, 18.424], [8.097, 5.47, 6.36], [7.728, 3.769, 9.968], [2.338, 1.19, 5.796], [5.963, 1.067, 9.78], [5.652, 2.505, 7.429], [5.597, 7.176, 9.629], [7.066, 6.452, 9.856], [1.236, 4.942, 12.24], [0.326, 8.301, 8.421], [5.585, 8.371, 10.751], [5.387, 7.601, 8.029], [7.51, 8.94, 6.963], [6.933, 8.53, 13.065], [4.997, 6.621, 12.602], [2.685, 3.723, 7.764], [7.8, 0.941, 7.553], [0.545, 2.138, 10.868], [9.202, 10.196, 5.408], [5.571, 2.638, 12.474], [0.176, 9.542, 5.739], [4.377, 5.48, 11.635], [9.549, 5.746, 5.659], [4.398, 0.981, 10.331], [9.618, 8.044, 12.335], [5.148, 8.707, 5.768], [6.307, 1.23, 8.201], [0.181, 9.492, 7.353], [1.98, 9.696, 10.495], [10.327, 6.041, 18.781], [9.973, 8.045, 9.766], [7.098, 2.273, 12.06], [7.374, 5.06, 9.085], [5.132, 10.328, 6.024], [9.424, 2.036, 11.024], [1.743, 5.409, 5.824], [5.978, 4.854, 8.266], [2.862, 5.231, 12.094], [0.517, 6.892, 7.631], [3.517, 1.987, 9.45], [6.017, 1.886, 15.456], [0.481, 6.482, 6.057], [0.49, 7.967, 5.271], [2.345, 2.781, 5.339], [3.814, 0.568, 5.479], [4.399, 9.014, 13.289], [1.705, 8.999, 9.064], [0.557, 6.01, 11.174], [2.765, 4.144, 6.194], [6.256, 7.944, 6.699], [8.798, 4.361, 12.349], [5.263, 2.306, 14.008], [8.501, 5.274, 7.936], [5.212, 4.101, 11.885], [6.557, 0.323, 5.361], [7.849, 10.387, 6.292], [5.502, 8.207, 12.432], [3.552, 10.115, 10.486], [1.267, 0.123, 5.167], [0.924, 2.566, 9.353], [5.297, 0.058, 7.65], [2.272, 2.344, 8.509], [1.971, 1.234, 7.38], [5.749, 4.013, 6.875], [7.004, 6.656, 6.08], [0.158, 7.596, 11.249], [10.585, 2.04, 23.159], [5.334, 0.24, 19.675], [7.342, 5.879, 17.618], [3.392, 3.74, 17.894], [2.585, 0.363, 19.897], [4.187, 3.789, 23.585], [2.745, 7.288, 22.064], [5.336, 5.537, 23.152], [5.702, 5.214, 16.276], [9.836, 0.036, 16.335], [7.777, 1.57, 17.819], [10.583, 5.54, 23.167], [6.585, 5.538, 21.567], [6.627, 0.287, 23.533], [1.283, 2.143, 19.425], [2.488, 1.784, 17.726], [9.436, 7.291, 23.594], [4.816, 9.108, 17.851], [9.439, 0.296, 23.594], [9.635, 7.324, 16.098], [9.436, 3.788, 23.589], [5.334, 9.035, 23.157], [1.28, 9.301, 19.531], [1.335, 9.033, 21.582], [7.366, 1.015, 15.005], [8.822, 7.194, 17.954], [1.135, 3.732, 18.023], [1.378, 3.791, 23.532], [7.786, 7.284, 19.869], [5.142, 7.222, 19.464], [5.061, 4.87, 18.3], [3.863, 9.036, 21.77], [7.594, 8.933, 17.796], [10.202, 8.725, 18.369], [3.431, 7.423, 17.986], [9.114, 2.041, 21.77], [1.379, 0.29, 23.532], [8.0, 7.29, 22.06], [10.509, 0.585, 19.317], [4.187, 7.288, 23.584], [10.586, 9.039, 23.169], [6.615, 1.949, 19.4], [9.114, 9.042, 21.783], [3.859, 5.538, 21.768], [8.901, 0.038, 18.249], [1.342, 2.039, 21.576], [2.673, 3.596, 19.997], [10.533, 3.74, 20.066], [1.333, 5.542, 21.58], [3.866, 2.037, 21.775], [6.628, 3.794, 23.532], [3.992, 0.471, 18.147], [4.188, 0.286, 23.588], [6.223, 8.93, 19.439], [1.725, 9.238, 14.744], [4.931, 0.811, 16.077], [3.677, 4.362, 16.048], [8.001, 0.291, 22.066], [2.434, 7.713, 19.851], [9.112, 5.541, 21.779], [6.627, 7.284, 23.528], [6.456, 5.601, 19.469], [7.998, 3.791, 22.06], [0.757, 8.715, 16.306], [5.334, 2.038, 23.164], [7.81, 0.145, 19.961], [6.588, 2.044, 21.582], [7.356, 3.785, 19.888], [1.377, 7.29, 23.542], [6.588, 9.034, 21.575], [2.749, 3.788, 22.059], [2.75, 0.287, 22.061], [4.544, 6.968, 16.348], [1.165, 0.59, 11.0], [6.369, 3.295, 16.084], [0.878, 5.382, 13.726], [2.52, 5.577, 18.525], [2.258, 9.362, 17.708], [8.461, 10.152, 12.197], [9.181, 1.298, 15.209], [9.832, 0.896, 13.738], [0.606, 4.959, 16.092], [1.859, 7.091, 16.513], [4.517, 1.553, 11.832], [8.603, 6.326, 13.685], [6.17, 8.65, 15.639], [3.225, 0.438, 14.095], [2.977, 7.061, 14.331], [9.686, 2.804, 15.59], [1.007, 5.012, 19.478], [6.678, 6.23, 14.966]]}, "run_times": ["melt and quench of 2 cells with the learned potential PET-MAD, 64 runs (163 atoms): 2,560 to 5,248 s each on 4 vCPUs (AMD EPYC, Intel Xeon).", "r²SCAN relaxation, 128 runs (163 atoms): 107 to 1,574 s each on 16 vCPUs (AMD EPYC, Intel Xeon).", "HSE06 single point, 4 runs (163 atoms): 439 to 1,027 s each on 16 vCPUs (AMD EPYC, Intel Xeon)."]}